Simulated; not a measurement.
{"formula": "Y5Zn2Sn", "space_group": "I4/mcm", "property": "Bader charges", "method": {"name": "r²SCAN, with Bader's analysis of the density", "program": "our DFT code", "known_error": "In our tests on over 100 crystals, our DFT code's and VASP's mean charges of an element differed by 0.01 e in the median, and by about 0.3 e at most, in perchlorates, where our DFT code's match a calculation with all the electrons."}, "notes": ["Sites are numbered by element in the order of the structure's list, and are given only where an element's atoms differ by 0.05 e or more.", "A Bader charge is not an oxidation state: in a salt it's usually smaller, and in an alloy it also counts how the atoms share the space.", "Our own script averages the atoms' charges, and gives any maximum of the density on a bond between two like atoms of a non-metal or metalloid to those atoms.", "Electrons between the atoms, as in an electride, count as an atom's unless the density has a maximum there.", "The values leave out spin–orbit coupling."], "structure": {"cell": {"a": 8.06, "c": 13.029}, "sites": [["Y", "4c", 0, 0, 0], ["Y", "16l", 0.1576, 0.6576, 0.1445], ["Zn", "8h", 0.3676, 0.8676, 0], ["Sn", "4a", 0, 0, 0.25]], "relaxed_in": "r²SCAN", "starting_structure": "a calculated one from the Alexandria database"}, "values": {"mean_charges_e": {"Y": 1.35, "Zn": -2.02, "Sn": -2.45}, "charges_of_unlike_sites_e": {"Y1": 1.48, "Y2": 1.32}, "mean_basin_volumes_Å3": {"Y": 19.9, "Zn": 32.1, "Sn": 45.0}, "electrons_outside_the_atoms_per_formula_unit": 0.29}, "ground_state": {"method": "r²SCAN", "program": "our DFT code", "energy_above_hull_meV_per_atom": 4, "magnetic_order": "none"}, "notes_on_the_results": {"notes": ["The density has maxima away from the nuclei, whose 0.29 electrons per formula unit belong to no atom."]}, "run_times": {"this_property": ["Our DFT code, r²SCAN single point with Bader charges (16 atoms, 6×6×6 k-mesh): 41 s on 4 vCPUs (AMD EPYC)."]}}